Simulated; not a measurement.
{"formula": "RbNpSe2", "space_group": "R-3m", "property": "Mössbauer parameters", "of": {"nucleus": "237Np"}, "method": {"name": "r²SCAN+rVV10", "program": "dft", "known_error": "In our tests its isomer shifts missed 6 measured ones by 6 mm/s on average, of a range of 92."}, "notes": ["The parameters are for atoms at rest. They are calculated with harder PAW data than usual. Velocities are for the γ ray of 59.54 keV. The coupling is eQVzz, for the ground level's tabulated quadrupole moment Q of +3886 mb (Stone, IAEA, INDC(NDS)-0833, 2021).", "The isomer shift is against NpAl₂, from the density at the nucleus by a straight line that is fitted to the measured shifts of 6 sites. So few sites, of which only one is in a metal, make the known error itself unsure. The one of Np(VI) was missed by 16 mm/s when it was left out of the fit. We haven't compared this nucleus's calculated couplings with measured ones.", "Spin–orbit coupling is left out, which can move the gradients at and beside Np. In our tests it moved some heavy elements' by next to nothing, and Bi's in Bi₂Se₃ by over half.", "The gradients are those of the magnetic state, whose order, uneven filling of the orbitals or slight distortion can give a site a gradient or an asymmetry that the structure's symmetry forbids.", "The remaining notes are on the crystal's structure and ground state.", "A partly filled 5f shell has several states in r²SCAN, and a calculation can end in one that is up to 0.1 eV per atom above the lowest, with another gap and another ranking of the magnetic orders.", "The ground state's moments on neptunium are the spins alone, without the orbital moments that spin–orbit coupling brings. The real moments on neptunium, and their order, may be quite different, or they may vanish.", "r²SCAN puts the filled 5f levels of neptunium too high and the empty ones too low, so the real gap may be much wider than r²SCAN's.", "The ground state's two gaps alone don't show whether spin–orbit coupling has inverted the bands.", "With spin–orbit coupling a gap in r²SCAN+rVV10 is usually too narrow, unless the bands are inverted, so it needn't be nearer the real one than the gap without.", "r²SCAN+rVV10 can choose the wrong magnetic order, or give one to a crystal that really has none."], "caution": "The crystal's structure or ground state is in some doubt; see the notes after the results.", "values": {"sites": {"Np": {"isomer_shift_mm_per_s": 24, "quadrupole_coupling_mm_per_s": null}}}, "structure": {"cell": {"a": 4.328, "c": 23.714}, "sites": [["Rb", "3a", 0, 0, 0], ["Np", "3b", 0, 0, 0.5], ["Se", "6c", 0, 0, 0.234]], "relaxed_in": "r²SCAN+rVV10", "starting_structure": "a calculated one from the Alexandria database"}, "ground_state": {"method": "r²SCAN+rVV10", "program": "dft", "energy_above_hull_meV_per_atom": 0, "magnetic_order": "ferromagnetic", "kind_of_order_is_decided_in_this_method": false}, "notes_on_the_results": {"notes": ["At Np the calculation gives a quadrupole coupling eQVzz of +18.38 mm/s, from Vzz = +9.40 at 63° to its shortest bond (to Se) and η = 0.03, with Vzz in 10²¹ V/m².", "No quadrupole coupling is given as a value, since the f shell may be partly filled, and this calculation can't be relied on for which of its orbitals are filled.", "No hyperfine field is given, since at Np it usually comes mostly from the 5f electrons' orbital moment, which needs spin–orbit coupling.", "The remaining notes are on the crystal's structure and ground state.", "The magnetic order is undecided, since the lowest states are too close to rank with confidence.", "A distortion to a lower symmetry strains the crystal by up to 0.2%, which is averaged out in the structure that is given."]}, "run_times": {"this_property": ["r²SCAN+rVV10 single point with electric field gradients (4 atoms, 300 k-points, spin-polarised, 800 eV cutoff): 4.0 min on 4 vCPUs (Intel Xeon)."]}}